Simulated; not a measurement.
{"formula": "TaSb2", "space_group": "C2/m", "property": "phonon-limited electrical resistivity", "method": {"name": "An attempt at harmonic phonons and their coupling to the electrons by linear response in r²SCAN, without spin–orbit coupling, and then at the Boltzmann equation, whose result our own script scales to the converged plasma energy", "program": "dft"}, "notes": ["The DFT code relaxed the crystal again in r²SCAN, where its volume is the same. Linear response gave its harmonic phonons and their coupling to the electrons, on a mesh that stands for a supercell 11 Å wide. The electrons' smearing of 0.4 eV, with which the phonons were calculated, can hide a weak charge-density wave. For the sums over the Fermi surface, the phonons and their coupling were interpolated onto a much denser mesh.", "Spin–orbit coupling is left out, which may matter with Ta."], "caution": "Some of these results are doubtful; see the notes after them.", "values": {"resistivity_300K_microohm_cm": null}, "structure": {"cell": {"a": 10.271, "b": 3.69, "c": 8.356, "beta": 120.48}, "sites": [["Ta", "4i", 0.151, 0, 0.1893], ["Sb", "4i", 0.1483, 0, 0.5347], ["Sb", "4i", 0.4048, 0, 0.11]], "relaxed_in": "r²SCAN", "starting_structure": "a calculated one from the Materials Project"}, "ground_state": {"method": "r²SCAN", "program": "dft", "energy_above_hull_meV_per_atom": 0, "magnetic_order": "none"}, "notes_on_the_results": {"notes": ["No value is given. It is a semimetal or a poor metal, with a plasma energy of 1.4 eV in r²SCAN, whose few carriers depend too much on the functional and the mesh.", "The run's numbers follow all the same. They may be far off.", "By the Boltzmann equation, phonons give a perfect crystal 51.0 μΩ cm at 300 K, as the inverse of its mean conductivity. Its principal values are 43.5 at 50° to a, 46.0 along b and 71.2 at 19° to c.", "Carriers, in r²SCAN: a plasma energy of 1.44 eV, 0.11 states per eV per atom at the Fermi level, and a root mean square speed of 0.40 × 10⁶ m/s. The plasma energy is a root mean square over directions. Its principal values are 1.19 at 20° to c, 1.53 along b and 1.57 at 50° to a.", "Scattering: λ = 0.10, and λ_tr = 0.09 with each collision counted by how much it turns the current. Half of λ_tr comes from phonons under 15.7 meV. The lifetime, by Drude's formula, is 46.0 fs.", "In μΩ cm, the resistivity is 1207 λ_tr over the square of the plasma energy in eV, times 0.97 for how fully 300 K excites the phonons, and times 0.97 for the rest: the current favours the states that scatter least, and the bands change within kT of the Fermi level. With only the temperature and the phonons' excitation changed, as in Ziman's formula, it rises by 0.355% per K at 300 K, and falls to 8.74 μΩ cm at 77 K, where that formula errs high. Half of the resistivity at 77 K comes from phonons under 14.2 meV.", "The mean free path, weighted by the current, is 22.0 nm. A square wire 8 nm wide along b, the best of three directions at right angles, would have 144 μΩ cm, if its walls scatter every electron diffusely. Wires in other directions may differ: in our two tests on cubic metals, they gave up to 7% more in NiAl, and about twice as much in ReO₃.", "By Drude's formula, the resistivity is scaled from the plasma energy on the Fermi surface's mesh to the converged one. The mean free path isn't scaled, and its change with the mesh isn't given. With an eighth of the points on the mesh for the Fermi surface, the resistivity comes out within 1%, and the wire's differs by under 1%. The full mesh's density of states is within 3% of the converged one. The phonons' own mesh wasn't refined. At q = (0, 0, 0.5), q = (0.5, 0.5, 0), q = (0.5, 0.5, 0.5), q = (0.5, 0.5, −0.5) and q = (1, 0, 0) in the reciprocal axes of the cell that is given, where a distortion would double the primitive cell, the phonons are merely interpolated, so an instability there could be missed."], "on_the_method": {"known_error": "In our tests it gave 0.35 to 1.6 times the measured resistivities of 37 compounds, and typically 0.85 times. Those runs had passed the checks that this one failed."}}, "run_times": {"this_property": ["r²SCAN single point, 2 runs (6 atoms): 13 s (72 k-points) and 24 s (756 k-points) on 4 vCPUs (Intel Xeon).", "r²SCAN relaxation (6 atoms, 300 k-points, 2 steps): 11 s on 4 vCPUs (Intel Xeon 6975P-C).", "r²SCAN DFPT electron–phonon coupling with its ground state, Boltzmann resistivity and Eliashberg equations (6 atoms, 324 k-points, 12-point q-mesh, 6,144-point fine k- and q-mesh): 73 min on 60 vCPUs (Intel Xeon).", "Together these used 73 vCPU-hours."]}}